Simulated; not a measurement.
{"formula": "Sc2Pt2Al3Si", "space_group": "Cm", "property": "relaxed structure and formation energy", "method": {"name": "r²SCAN", "program": "dft", "known_error": "On alloys and other crystals with few anions or none in our tests, it missed measured formation enthalpies by 0.05 eV per atom and volumes by 1.5% on average. Its competing phases and elements may have used any of our builds. Put on one zero, their energies agreed within 0.13 meV per atom in nine of ten, but about one magnetic run in fifty ended in another state."}, "notes": ["A learned potential took the relaxation's first steps, and DFT finished it. No distortion of lower symmetry was looked for, except any that an order of spins or orbitals brings, so the crystal may be unstable against one.", "The values with spin–orbit coupling rest on a further run, with no atom moved. All the others leave it out.", "The hull is built from a list of measured and predicted phases of these elements, in the same method. Most of those were relaxed by a learned potential and then loosely by DFT, which in a few left the potential's cell as it was.", "In our tests the cohesive energies of 22 transition metals missed by 0.4 eV per atom on average, and a compound carries its elements' errors in proportion.", "The states at the Fermi level are averaged over about 0.1 eV.", "A label such as Sc1 counts that element's sites, in the structure's order.", "The formation energy is relative to hcp Sc (ferromagnetic in r²SCAN, unlike the real metal; the moments lower that metal by about 40 meV per Sc atom), fcc Pt, fcc Al and diamond Si.", "Our list of phases has no other structure of this formula, so none was compared."], "values": {"formation_energy_eV_per_atom": -1.033, "energy_above_hull_meV_per_atom": 36, "cohesive_energy_eV_per_atom": 5.39, "band_gap_eV": 0.0, "states_at_fermi_level_per_eV_per_atom": 0.24, "unenhanced_sommerfeld_coefficient_mJ_per_K2_per_mol_of_atoms": 0.56, "density_g_per_cm3": 7.3, "volume_Å3_per_atom": 16.76, "magnetic_order": "none", "formation_energy_with_spin_orbit_eV_per_atom": -1.029, "band_gap_with_spin_orbit_eV": 0.0, "states_at_fermi_level_with_spin_orbit_per_eV_per_atom": 0.25, "dimensions_of_bonding": 3, "is_polar": true, "nearest_neighbours_Å": {"Pt–Si": 2.48, "Pt–Al": 2.52, "Sc–Pt": 2.74}, "neighbours": {"Sc1": "3 Pt (1 at 2.74 and 2 at 2.97 Å), 7 Al at 2.91 to 3.22 Å, 3 Si (1 at 3.09 and 2 at 3.21 Å) and 2 Sc at 3.58 and 3.68 Å [2 more Pt at 3.45 to 3.64 Å]", "Sc2": "3 Pt (1 at 2.76 and 2 at 2.96 Å), 2 Si at 2.88 Å, 8 Al at 2.99 to 3.27 Å and 2 Sc at 3.58 and 3.68 Å [1 more Pt at 3.39 Å]", "Pt1": "4 Al (1 at 2.52, 1 at 2.53 and 2 at 2.60 Å), 2 Si at 2.52 Å and 3 Sc (1 at 2.74 and 2 at 2.97 Å)", "Pt2": "1 Si at 2.48 Å, 5 Al (1 at 2.53, 2 at 2.55 and 2 at 2.60 Å) and 3 Sc (1 at 2.76 and 2 at 2.96 Å)", "Al1": "3 Pt (1 at 2.52 and 2 at 2.60 Å), 4 Al (1 at 2.66, 1 at 2.80 and 2 at 3.06 Å) and 5 Sc (2 at 2.95, 1 at 3.10 and 2 at 3.27 Å)", "Al2": "3 Pt (1 at 2.53 and 2 at 2.55 Å), 1 Si at 2.61 Å, 1 Al at 2.66 Å and 5 Sc (2 at 2.91, 1 at 3.13 and 2 at 3.15 Å)", "Al3": "3 Pt (1 at 2.53 and 2 at 2.60 Å), 1 Si at 2.64 Å, 3 Al (1 at 2.80 and 2 at 3.06 Å) and 5 Sc (2 at 2.99, 1 at 3.10 and 2 at 3.22 Å)", "Si": "3 Pt (1 at 2.48 and 2 at 2.52 Å), 2 Al at 2.61 and 2.64 Å and 5 Sc (2 at 2.88, 1 at 3.09 and 2 at 3.21 Å) [2 more Al at 3.20 Å]"}, "shortest_distances_of_other_pairs_Å": {"Pt–Pt": 3.89}, "lowest_mixture_of_other_formulas": [{"formula": "Sc4Pt9Al24", "space_group": "P-1", "share_of_atoms": 0.37, "formation_energy_eV_per_atom": -0.949, "structure_is_by_analogy": true}, {"formula": "ScPtSi", "space_group": "Pnma", "share_of_atoms": 0.225, "formation_energy_eV_per_atom": -1.272, "structure_is_from": "the Materials Project"}, {"formula": "Sc3PtAl3Si2", "space_group": "P-62m", "share_of_atoms": 0.225, "formation_energy_eV_per_atom": -0.93, "structure_is_from": "OQMD"}, {"formula": "ScPtAl", "space_group": "Pnma", "share_of_atoms": 0.18, "formation_energy_eV_per_atom": -1.232, "structure_is_by_analogy": true}], "energy_above_that_mixture_meV_per_atom": 36}, "structure": {"cell": {"a": 9.725, "b": 4.168, "c": 6.617, "beta": 90.9}, "sites": [["Sc", "2a", 0, 0, 0], ["Sc", "2a", 0.1527, 0, 0.5117], ["Pt", "2a", 0.282, 0, 0.99], ["Pt", "2a", 0.8687, 0, 0.5124], ["Al", "2a", 0.4349, 0, 0.3003], ["Al", "2a", 0.4494, 0, 0.7019], ["Al", "2a", 0.714, 0, 0.2009], ["Si", "2a", 0.71, 0, 0.8012]], "relaxed_in": "r²SCAN", "before_relaxation": {"source": "a calculated one from the Open Quantum Materials Database", "space_group": "Cm", "cell": {"a": 9.772, "b": 4.19, "c": 6.626, "beta": 90.79}, "sites": [["Sc", "2a", 0, 0, 0], ["Sc", "2a", 0.1542, 0, 0.5116], ["Pt", "2a", 0.2827, 0, 0.9905], ["Pt", "2a", 0.8701, 0, 0.5115], ["Al", "2a", 0.4378, 0, 0.3001], ["Al", "2a", 0.4514, 0, 0.7025], ["Al", "2a", 0.7135, 0, 0.2014], ["Si", "2a", 0.7093, 0, 0.8008]]}}, "notes_on_the_results": {"notes": ["No lower state came from starting with parallel spins."]}, "run_times": {"relaxation_and_ground_state": ["The learned potential PET-MAD, first guess at the structure, which DFT may not use (8 atoms): 14 s on 4 vCPUs (AMD EPYC).", "r²SCAN single point, 4 runs (8 atoms): from 14 s (240 k-points, light settings) to 24 s (240 k-points, spin-polarised, light settings) on 4 vCPUs (AMD EPYC), summing to 76 s.", "r²SCAN single point (8 atoms, 750 k-points): 7 s on 16 vCPUs (AMD EPYC).", "r²SCAN relaxation (8 atoms, 288 k-points, 6 steps): 17 s on 16 vCPUs (AMD EPYC).", "r²SCAN single point with band energies (8 atoms, 320 k-points, bands at 424 k-points): 11 s on 16 vCPUs (AMD EPYC).", "r²SCAN single point with density of states (8 atoms, 162 k-points, 1,296-point k-mesh for the density of states): 11 s on 16 vCPUs (AMD EPYC).", "r²SCAN+SOC single point with density of states (8 atoms, 162 k-points, 1,296-point k-mesh for the density of states): 33 s on 16 vCPUs (AMD EPYC).", "Together these used 27 vCPU-minutes."]}}